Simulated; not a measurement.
{"material": "P6₃/mmc Hf(0001) on Fm-3m YB₁₂(111)", "family": "joints between two conductors", "design": {"substrate": "YB12", "film": "Hf", "fit": 1}, "method": "One abrupt interface between two stoichiometric slabs in vacuum, at 0 K, with the film strained to the substrate. Indices are on the axes of each space group's standard setting. Each crystal was relaxed beforehand in r²SCAN+rVV10 in VASP. The learned potential PET-MAD ranked its faces and endings, and with D3 chose the arrangement, and but for magnetic metals and some other magnets set the film's thinning and inner displacements and each slab's far face, which DFT holds as they are. r²SCAN+rVV10 in our DFT code (PAW, 480 eV, dipole correction) relaxed up to 6 Å on each side of the interface, and the same atoms of each slab alone, for up to three pairs of endings. The values are those of the pair with the highest work of separation less the cost of its two cuts, which is the potential's less what the bare slabs gain in DFT.", "check_against_measurements": {"summary": "The works were compared with published values for 30 pairs. The 6 pairs of solid elements, whose values rest on estimated surface energies, were 0.27 J/m² off (root mean square), but the 24 of a metal on a carbide, nitride or boride, mostly measured as liquid drops and then raised by 28% (the median by which the solid metals' calculated surface energies exceed their liquids' measured surface tensions), were 1.3 J/m² too high on average, and their differences hardly beat predicting none (1.15 against 1.26 J/m²). The work functions of 41 faces, nearly all of elements, were 0.31 eV off, and 0.11 eV too low on average. Works between other compounds, and the distance, are unchecked. About a fifth of the library was added after this comparison: most of its magnets, ordered alloys and semimetals, every crystal of over 24 atoms, and those with Pr, Nd or a noble gas.", "properties": {"work of separation": {"bar": "missed, with an error in a change of 1.18 J/m², against a bar of 0.45 and 1.44 for predicting no change", "least_change_taken_as_resolved": "1.45 J/m²"}, "contact potential": {"bar": "missed, with an error in a change of 0.41 eV, against a bar of 0.30 and 0.82 for predicting no change", "least_change_taken_as_resolved": "0.45 eV"}}}, "warnings": ["Nothing tests how far the two crystals would react in time, or whether this interface could be grown. Other faces, endings or oxygen contents can give very different values."], "substrate": {"formula": "YB12", "space_group": "Fm-3m", "lattice_lengths_A": [7.488, 7.488, 7.488], "face": "(111)", "cells_in_the_ending": 1, "outer_planes_before_relaxing": "B₆, B₃ at 1.5 Å, Y at 2.2 Å, B₃ at 2.9 Å", "on_the_relaxed_bare_face": "each element's outermost atom lies at a depth of 0.0 Å for B and 2.4 Å for Y", "bare_work_function_eV": 6.17}, "film": {"formula": "Hf", "space_group": "P6_3/mmc", "lattice_lengths_A": [3.183, 3.183, 5.022], "face": "(0001)", "cells_in_the_ending": 1, "outer_planes_before_relaxing": "Hf, Hf at 2.5 Å", "note": "The lattice lengths are the unstrained crystal's, and the bare levels the strained film's.", "bare_work_function_eV": 4.76}, "fit": "3 cells of Hf(0001) on 1 of YB₁₂(111), with [01-10] along [10-1], in 24.3 Å² and 54 atoms; the film is strained by −4.0% and −4.0% in the plane and +1.5% along its normal", "values": {"work_of_separation_J_per_m2": 8.49, "shortest_distance_across_A": 2.43, "contact_potential_eV": -1.41}, "standard_errors": {}, "definitions": {"work_of_separation_J_per_m2": "The energy to part the interface into two relaxed slabs, with the film still strained.", "shortest_distance_across_A": "The shortest distance between an atom of the substrate and one of the film.", "contact_potential_eV": "The film's work function less the substrate's, on the bare faces that join."}, "search": ["the learned potential PET-MAD, with D3's dispersion, relaxed 32 placings of 2 pairs of endings, and has a work of separation of 8.71 J/m² for this one", "YB₁₂ ends, before relaxing and in one cell of its face, in B₆, B₃ at 1.5 Å, Y at 2.2 Å, B₃ at 2.9 Å", "Hf ends, before relaxing and in one cell of its face, in Hf, Hf at 2.5 Å"], "other_endings": [], "bonding": "shortest distance across 2.43 Å (Hf–B, the film's atom first); contacts within 1.17 times their covalent radii and 0.7 Å of both atoms' shortest: Hf–B 74.1 per nm² at 2.43–2.53 Å", "structure": {"cell_A": [[5.295, 0.0, 0.0], [-2.647, 4.585, 0.0], [0.0, 0.0, 38.4]], "symbols": "B B B Y B B B B B B B B B B B B Y B B B B B B B B B B B B Y B B B B B B B B B Hf Hf Hf Hf Hf Hf Hf Hf Hf Hf Hf Hf Hf Hf Hf", "substrate_atoms": 39, "positions_from_the_learned_potential_A": [[1.85, 2.0, 7.55], [2.65, 0.61, 7.54], [3.45, 1.99, 7.55], [5.29, 0.0, 8.06], [0.87, 2.57, 8.76], [-0.0, 4.06, 8.75], [-0.87, 2.56, 8.76], [3.5, 3.06, 10.21], [1.79, 3.06, 10.22], [4.4, 1.5, 10.21], [3.54, 0.02, 10.21], [0.89, 1.51, 10.21], [1.75, 0.02, 10.21], [-0.89, 3.57, 11.66], [-0.0, 2.03, 11.66], [0.89, 3.57, 11.67], [2.65, 1.53, 12.35], [-1.75, 4.07, 13.05], [0.0, 1.03, 13.05], [1.75, 4.07, 13.05], [3.51, -0.0, 14.51], [1.79, -0.0, 14.51], [1.75, 3.04, 14.51], [0.89, 1.55, 14.51], [-1.75, 3.04, 14.51], [-0.89, 1.55, 14.51], [4.41, 0.51, 15.96], [2.65, 3.56, 15.95], [0.89, 0.51, 15.96], [0.0, 3.05, 16.72], [3.55, 1.01, 17.34], [2.65, 2.57, 17.34], [1.75, 1.0, 17.34], [0.89, 1.5, 18.86], [4.41, 1.5, 18.87], [1.74, 0.01, 18.86], [3.51, 3.06, 18.86], [3.55, 0.01, 18.86], [1.79, 3.07, 18.86], [0.0, 3.05, 30.86], [0.88, 1.52, 28.38], [0.0, 3.05, 25.79], [0.87, 1.53, 23.22], [0.0, 3.06, 20.51], [2.65, 4.58, 30.86], [3.53, 3.05, 28.38], [-2.64, 4.58, 25.79], [-1.74, 3.04, 23.22], [-2.64, 4.58, 20.67], [2.65, 1.52, 30.86], [0.88, 4.57, 28.38], [2.65, 1.52, 25.79], [0.87, 4.55, 23.22], [2.65, 1.53, 20.68]], "relaxed_positions_A": [[1.85, 2.0, 7.55], [2.65, 0.61, 7.54], [3.45, 1.99, 7.55], [5.29, 0.0, 8.06], [0.87, 2.57, 8.76], [-0.0, 4.06, 8.75], [-0.87, 2.56, 8.76], [3.5, 3.06, 10.21], [1.79, 3.06, 10.22], [4.4, 1.5, 10.21], [3.54, 0.02, 10.21], [0.89, 1.51, 10.21], [1.75, 0.02, 10.21], [-0.89, 3.57, 11.66], [-0.0, 2.03, 11.66], [0.89, 3.57, 11.67], [2.65, 1.53, 12.35], [-1.75, 4.07, 13.05], [0.0, 1.03, 13.05], [1.75, 4.07, 13.05], [3.51, 0.0, 14.51], [1.79, 0.0, 14.51], [1.75, 3.04, 14.51], [0.89, 1.55, 14.51], [-1.75, 3.04, 14.51], [-0.89, 1.55, 14.51], [4.4, 0.52, 15.96], [2.64, 3.55, 15.97], [0.9, 0.51, 15.97], [-0.0, 3.06, 16.77], [3.55, 1.02, 17.35], [2.64, 2.56, 17.36], [1.76, 1.0, 17.36], [0.88, 1.5, 18.89], [4.41, 1.5, 18.89], [1.73, 0.02, 18.9], [3.5, 3.07, 18.9], [3.54, 0.02, 18.89], [1.79, 3.08, 18.89], [-0.0, 3.06, 30.91], [0.88, 1.53, 28.43], [0.0, 3.07, 25.84], [0.87, 1.55, 23.22], [-0.0, 3.06, 20.54], [2.65, 4.59, 30.91], [3.53, 3.06, 28.43], [-2.65, 4.59, 25.84], [-1.74, 3.05, 23.21], [-2.65, 4.59, 20.72], [2.65, 1.53, 30.91], [0.88, 4.59, 28.43], [2.65, 1.54, 25.84], [0.86, 4.56, 23.21], [2.64, 1.53, 20.69]], "largest_force_eV_per_A": 0.019}, "run_times": ["structure search with the learned potential PET-MAD and D3 (54 atoms): 76 s on 16 vCPUs (AMD EPYC).", "r²SCAN+rVV10 relaxation of a slab in our DFT code, 3 runs (15 to 54 atoms): 75 to 149 s each on 16 vCPUs (Intel Xeon).", "r²SCAN+rVV10 single point of a slab in our DFT code, 3 runs (15 to 54 atoms): 55 to 100 s each on 16 vCPUs (Intel Xeon)."]}